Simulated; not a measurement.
{"formula": "Ca2MgAl2", "space_group": "Immm", "property": "Bader charges", "method": {"name": "r²SCAN, with Bader's analysis of the density", "program": "our DFT code", "known_error": "In our tests on over 100 crystals, our DFT code's and VASP's mean charges of an element differed by 0.01 e in the median, and by about 0.3 e at most, in perchlorates, where our DFT code's match a calculation with all the electrons."}, "notes": ["A Bader charge is not an oxidation state: in a salt it's usually smaller, and in an alloy it also counts how the atoms share the space.", "Our own script averages the atoms' charges, and gives any maximum of the density on a bond between two like atoms of a non-metal or metalloid to those atoms.", "Electrons between the atoms, as in an electride, count as an atom's unless the density has a maximum there."], "values": {"mean_charges_e": {"Ca": 1.31, "Mg": 1.17, "Al": -1.9}, "mean_basin_volumes_Å3": {"Ca": 16.7, "Mg": 12.1, "Al": 44.0}}, "structure": {"cell": {"a": 4.724, "b": 5.867, "c": 9.638}, "sites": [["Ca", "4i", 0, 0, 0.3043], ["Mg", "2b", 0, 0.5, 0.5], ["Al", "4g", 0, 0.2656, 0]], "relaxed_in": "r²SCAN", "starting_structure": "a calculated one from the Alexandria database"}, "ground_state": {"method": "r²SCAN", "program": "our DFT code", "energy_above_hull_meV_per_atom": 73, "magnetic_order": "none"}, "run_times": {"this_property": ["Our DFT code, r²SCAN single point with Bader charges (5 atoms, 784 k-points): 10 s on 4 vCPUs (AMD EPYC)."]}}